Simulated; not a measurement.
{"material": "amorphous SiO₂/largely crystalline HfO₂ with an oxide layer of 50% Be and 50% V, at 10.9×10¹⁴ cations/cm²", "family": "thinner and thicker dipole layers between amorphous silica and largely crystalline hafnia", "design": {"dopant": "V", "codopant": "Be", "share": 50, "cations": 12}, "added_cations_1e14_per_cm2": {"Be": 5.44, "V": 5.44}, "method": "Learned potentials made this structure. NEP89 quenched the two films, and PET-MAD relaxed them, and then, with every mass set to 25 u, melted the middle of the stack at 5000 K, held it at 3200 K for 4.5 ps, cooled it to 1400 K in 9 ps and then to 100 K, and relaxed it. r²SCAN at 500 eV (PAW, Γ point, dipole correction) then relaxed it for up to 12 steps, towards 0.12 eV/Å. Atoms tagged 0 stayed where the potentials put them, and those tagged 2 moved as one body. The undoped stacks' and crystalline oxides' values were calculated beforehand in the DFT code, with the same PAW files. A threshold shift is the vacuum step of a blank, which is the same stack with a layer of HfO₂, less this stack's. The blank's layer has as many cations as this one. What HSE06 adds to the blank is taken from a blank with eight. No cell was tested for whether bonds still join the silica to the hafnia.", "check_against_measurements": "At this dose the method failed its check. With La, Al and Y, mean shifts from the blank were 0.37 V off, where predicting no shift gives 0.29, though the three came out in the measured order. From the stack with no layer, which wasn't the check's zero, they were 0.20 V off. The measured values were interpolated or scaled from other doses, and the other elements and quantities are unchecked at this one. No measured shift was compared for Be. No measured shift was compared for V.", "limits": "There is no silicon channel, gate metal or fixed charge, and the layer was put at the interface by hand. The potentials have no explicit long-range electrostatics. PET-MAD's energies favour large dipoles more than r²SCAN's do, so it probably exaggerates differences between layers. The slab's free faces can set its gap. The melt's height is fixed by an assumed volume for each oxide, which the added thickness mostly repeats.", "note": "This is one small glass. Its step scatters from glass to glass by 0.6 to 1.2 V, depending on the layer, so only the mean of many is a prediction. A state's shares are as the DFT code divides it among the atoms, and another division would give other shares.", "zero_of_the_shifts": "The blank only adds HfO₂ to HfO₂, which should shift nothing, yet its vacuum step lies 0.41 ± 0.05 V from that of the stack with no layer, for an unknown cause. So the zero of these shifts is unsure by about that much, and those from the blank were mostly more negative than the measured ones. This layer's mean shift is negative from the blank and positive from the stack with no layer, so the calculation doesn't show which way it moves a threshold.", "threshold_shift_of_all_cells_V": {"mean": -0.042, "standard_error": 0.078, "cells": 124, "mean_from_the_stack_with_no_layer": 0.357}, "left_out_of_the_mean_because": "the gap was under 0.2 eV", "r2SCAN": {"vacuum_step_hafnia_less_silica_eV": 0.75, "slab_gap_eV": 0.078, "highest_filled_state_shares": {"O": 0.96, "Si": 0.0, "Hf": 0.04, "Be": 0.0, "V": 0.0}, "lowest_empty_state_shares": {"O": 0.25, "Si": 0.01, "Hf": 0.0, "Be": 0.0, "V": 0.73}, "threshold_shift_V": -2.527, "largest_force_left_eV_per_angstrom": 0.106, "dopants": {"Be": {"effective_coordination_number": 3.53, "oxygen_bond_angstrom": 1.602, "share_of_its_oxygens_on_Si": 0.05, "share_of_its_oxygens_on_Hf": 0.86}, "V": {"effective_coordination_number": 4.02, "oxygen_bond_angstrom": 1.745, "share_of_its_oxygens_on_Si": 0.3, "share_of_its_oxygens_on_Hf": 0.63}}, "Si_O_Si_bridges": 42, "oxygens_on_one_Si": 12, "O_O_bonds": 0}, "structure_from_the_learned_potentials": {"cell_angstrom": [10.5, 10.5, 30.0], "elements": "O O O Si O O Si Si O O O O O O Si O O Si Si O O O Si O O Si Si Si Si O O O Si Si O O O O O O O O O Si O Si O O O O O O Si Si Si O Si O Si O Si O O Si O Si Si O O O O O O O Hf O O O Hf O O O Hf O O O O Hf Hf Hf O Hf Hf Hf O Hf Hf O Hf O Hf Hf O O O Hf Hf O O O O O Hf O O O Hf O O O Hf Hf O Hf O Hf Hf O O O O O O O O O Hf O O O O O O O Be O Be O O O Be V V V Be O O O O O O V Be O V O Be O O O O V O O O O O", "tags": "001010111011001110000110000011110101011110001100110011000111111100001100212122211211121222112121112111212212211112122212222121111112221122221212111111111111111111111111111111111", "positions_angstrom": [[1.993, 1.491, 8.942], [4.124, 2.274, 7.545], [4.516, 7.423, 12.003], [9.264, 4.665, 6.021], [0.929, 8.371, 10.074], [5.684, 2.677, 5.514], [5.045, 10.496, 9.496], [6.512, 5.307, 14.953], [8.222, 2.761, 12.392], [8.797, 4.752, 7.575], [8.584, 9.471, 10.604], [0.681, 5.794, 9.899], [2.145, 7.383, 8.005], [10.11, 0.345, 8.697], [7.986, 6.598, 12.42], [10.353, 9.011, 12.488], [3.776, 3.497, 9.637], [0.971, 0.713, 7.935], [4.201, 2.12, 5.939], [4.209, 0.537, 5.577], [8.827, 8.846, 6.03], [5.452, 3.527, 11.496], [8.667, 0.033, 9.351], [0.707, 1.694, 6.652], [6.186, 9.282, 6.01], [2.077, 8.446, 6.772], [9.853, 7.606, 6.34], [4.667, 9.713, 6.398], [5.358, 3.169, 9.932], [8.422, 0.242, 13.016], [9.268, 5.859, 11.763], [6.34, 4.172, 9.116], [0.854, 7.152, 8.97], [9.01, 2.762, 10.998], [7.365, 2.613, 7.644], [7.359, 5.775, 13.659], [4.688, 10.034, 7.986], [6.896, 7.009, 11.251], [2.27, 8.382, 12.398], [1.217, 5.14, 12.537], [3.75, 0.118, 10.511], [10.065, 7.369, 7.967], [2.804, 2.816, 5.366], [7.881, 3.848, 8.562], [5.652, 1.516, 9.679], [7.749, 1.64, 13.47], [1.689, 9.894, 7.377], [1.978, 3.761, 7.643], [10.491, 3.39, 11.355], [8.227, 8.085, 13.007], [3.549, 8.567, 6.097], [7.71, 10.076, 8.034], [5.816, 8.206, 11.45], [0.178, 5.108, 11.335], [2.926, 2.761, 8.512], [8.186, 3.61, 5.348], [1.425, 3.113, 6.258], [5.751, 9.161, 10.126], [1.102, 9.016, 11.532], [5.582, 0.193, 15.357], [8.82, 9.386, 12.263], [8.679, 3.906, 9.921], [2.802, 2.54, 11.778], [3.464, 7.683, 13.219], [9.304, 6.249, 5.604], [7.235, 2.443, 6.022], [7.643, 9.903, 6.423], [7.726, 0.898, 5.732], [8.521, 1.435, 10.189], [7.028, 9.346, 17.309], [0.268, 4.088, 5.687], [0.856, 7.983, 5.789], [8.367, 4.75, 24.6], [3.781, 1.471, 17.65], [1.822, 2.997, 24.224], [1.283, 0.171, 11.425], [8.364, 1.25, 24.596], [0.351, 9.998, 22.839], [9.737, 8.247, 23.125], [9.809, 4.853, 20.99], [4.621, 8.766, 16.795], [0.349, 2.999, 22.837], [10.481, 6.587, 20.28], [1.999, 6.357, 20.135], [4.044, 1.129, 20.961], [3.074, 10.005, 22.641], [2.343, 10.148, 19.79], [1.823, 9.998, 24.226], [1.823, 6.496, 24.22], [7.074, 6.497, 24.228], [1.917, 3.584, 19.33], [9.739, 1.727, 19.077], [4.489, 8.25, 23.122], [0.743, 0.618, 16.208], [3.117, 8.25, 24.592], [2.77, 1.793, 19.328], [8.212, 9.873, 20.606], [4.024, 8.171, 21.067], [7.07, 2.997, 24.225], [4.02, 8.879, 14.242], [6.486, 2.649, 20.034], [4.633, 2.916, 13.142], [0.674, 1.249, 24.652], [1.045, 1.294, 18.213], [3.118, 4.747, 24.59], [9.737, 1.248, 23.125], [1.064, 3.599, 13.943], [5.926, 8.252, 24.652], [5.599, 2.997, 22.834], [8.772, 0.033, 18.703], [6.942, 0.92, 20.726], [9.768, 8.318, 20.971], [3.263, 4.96, 19.001], [3.076, 6.499, 22.636], [2.226, 9.893, 16.009], [5.602, 6.5, 22.838], [4.484, 1.247, 23.125], [0.676, 4.751, 24.65], [6.979, 8.34, 20.681], [8.325, 9.998, 22.641], [7.072, 9.998, 24.224], [9.735, 4.748, 23.125], [8.368, 8.248, 24.598], [3.442, 5.055, 15.611], [0.676, 8.245, 24.651], [6.437, 6.473, 20.444], [5.389, 0.093, 17.537], [4.489, 3.199, 19.457], [5.321, 4.336, 14.398], [9.765, 1.034, 20.912], [6.894, 4.531, 20.816], [8.324, 6.498, 22.642], [0.352, 6.497, 22.83], [5.925, 4.748, 24.649], [0.817, 1.724, 14.521], [8.373, 3.171, 19.375], [4.488, 4.748, 23.12], [5.923, 1.247, 24.651], [3.07, 2.994, 22.637], [3.116, 1.25, 24.6], [10.428, 6.814, 18.277], [8.321, 3.002, 22.64], [2.502, 6.026, 17.317], [5.604, 9.999, 22.832], [8.548, 9.87, 17.289], [7.305, 4.433, 16.05], [3.238, 6.723, 21.048], [4.416, 5.672, 20.577], [8.286, 6.034, 19.393], [9.597, 5.009, 16.963], [8.442, 4.576, 20.189], [8.841, 3.515, 15.908], [0.682, 6.019, 16.781], [6.24, 7.6, 17.095], [3.448, 9.074, 15.835], [0.468, 7.103, 15.671], [5.617, 6.466, 15.71], [9.608, 2.382, 16.928], [7.799, 7.016, 17.01], [6.113, 1.482, 13.24], [9.66, 10.043, 16.304], [5.158, 10.294, 13.83], [4.797, 2.8, 17.858], [9.651, 4.018, 14.534], [3.744, 9.885, 20.588], [6.043, 9.351, 12.641], [8.876, 6.156, 17.905], [3.202, 6.465, 14.178], [7.968, 2.107, 14.962], [1.421, 4.606, 15.656], [4.924, 9.896, 19.318], [2.805, 0.903, 11.722], [3.746, 0.802, 13.24], [6.192, 1.95, 18.064], [3.074, 3.462, 14.297], [4.269, 4.16, 17.214], [5.71, 6.888, 18.523]]}, "structure_after_r2SCAN": {"cell_angstrom": [10.5, 10.5, 30.0], "elements": "O O O Si O O Si Si O O O O O O Si O O Si Si O O O Si O O Si Si Si Si O O O Si Si O O O O O O O O O Si O Si O O O O O O Si Si Si O Si O Si O Si O O Si O Si Si O O O O O O O Hf O O O Hf O O O Hf O O O O Hf Hf Hf O Hf Hf Hf O Hf Hf O Hf O Hf Hf O O O Hf Hf O O O O O Hf O O O Hf O O O Hf Hf O Hf O Hf Hf O O O O O O O O O Hf O O O O O O O Be O Be O O O Be V V V Be O O O O O O V Be O V O Be O O O O V O O O O O", "tags": "001010111011001110000110000011110101011110001100110011000111111100001100212122211211121222112121112111212212211112122212222121111112221122221212111111111111111111111111111111111", "positions_angstrom": [[1.993, 1.491, 8.942], [4.124, 2.274, 7.545], [4.761, 7.419, 11.726], [9.264, 4.665, 6.021], [0.975, 8.321, 10.084], [5.684, 2.677, 5.514], [5.078, 10.504, 9.488], [6.938, 5.141, 14.818], [8.56, 2.683, 12.399], [8.797, 4.752, 7.575], [8.736, 9.425, 10.602], [0.806, 5.724, 9.745], [2.145, 7.383, 8.005], [10.11, 0.345, 8.697], [8.23, 6.508, 12.266], [10.55, 8.846, 12.502], [3.781, 3.498, 9.636], [0.971, 0.713, 7.935], [4.201, 2.12, 5.939], [4.209, 0.537, 5.577], [8.827, 8.846, 6.03], [5.633, 3.518, 11.375], [8.686, -0.007, 9.351], [0.707, 1.694, 6.652], [6.186, 9.282, 6.01], [2.077, 8.446, 6.772], [9.853, 7.606, 6.34], [4.667, 9.713, 6.398], [5.383, 3.188, 9.826], [8.756, 0.144, 13.024], [9.534, 5.808, 11.627], [6.295, 4.224, 8.966], [0.854, 7.152, 8.97], [9.103, 2.714, 10.905], [7.365, 2.613, 7.644], [7.658, 5.585, 13.442], [4.688, 10.034, 7.986], [7.178, 6.966, 11.064], [2.526, 8.36, 12.314], [1.473, 4.937, 12.298], [3.87, 0.084, 10.617], [10.065, 7.369, 7.967], [2.804, 2.816, 5.366], [7.881, 3.848, 8.562], [5.665, 1.533, 9.597], [8.094, 1.546, 13.46], [1.689, 9.894, 7.377], [1.978, 3.761, 7.643], [10.626, 3.311, 10.966], [8.419, 7.954, 12.957], [3.549, 8.567, 6.097], [7.71, 10.076, 8.034], [6.094, 8.165, 11.224], [0.37, 4.982, 11.153], [2.926, 2.761, 8.512], [8.186, 3.61, 5.348], [1.425, 3.113, 6.258], [5.931, 9.188, 9.971], [1.272, 8.939, 11.529], [6.2, -0.119, 15.083], [9.028, 9.276, 12.257], [8.517, 3.9, 9.994], [2.91, 2.417, 11.764], [3.776, 7.604, 13.005], [9.304, 6.249, 5.604], [7.235, 2.443, 6.022], [7.643, 9.903, 6.423], [7.726, 0.898, 5.732], [8.495, 1.408, 10.147], [7.578, 9.199, 17.036], [0.268, 4.088, 5.687], [0.856, 7.983, 5.789], [8.968, 4.553, 24.244], [4.33, 1.301, 17.319], [2.424, 2.8, 23.868], [1.412, 0.081, 11.386], [8.966, 1.054, 24.24], [0.953, 9.801, 22.483], [10.339, 8.05, 22.77], [10.375, 4.644, 20.627], [5.138, 8.647, 16.545], [0.951, 2.802, 22.481], [11.02, 6.396, 19.97], [2.544, 6.155, 19.824], [4.596, 0.935, 20.622], [3.676, 9.808, 22.285], [2.856, 9.956, 19.486], [2.425, 9.801, 23.871], [2.425, 6.3, 23.864], [7.676, 6.3, 23.872], [2.411, 3.359, 19.002], [10.315, 1.567, 18.777], [5.091, 8.053, 22.767], [1.237, 0.457, 15.874], [3.719, 8.053, 24.237], [3.304, 1.583, 19.0], [8.792, 9.684, 20.265], [4.584, 7.975, 20.71], [7.672, 2.8, 23.869], [4.438, 8.766, 14.014], [7.038, 2.489, 19.749], [5.028, 2.798, 13.047], [1.276, 1.052, 24.297], [1.592, 1.072, 17.856], [3.719, 4.55, 24.235], [10.339, 1.051, 22.769], [1.516, 3.475, 13.731], [6.528, 8.055, 24.297], [6.201, 2.8, 22.479], [9.354, -0.122, 18.361], [7.525, 0.744, 20.361], [10.342, 8.137, 20.62], [3.766, 4.747, 18.743], [3.677, 6.302, 22.281], [2.686, 9.698, 15.723], [6.203, 6.303, 22.482], [5.086, 1.05, 22.769], [1.278, 4.554, 24.294], [7.545, 8.174, 20.374], [8.927, 9.801, 22.286], [7.674, 9.801, 23.869], [10.337, 4.551, 22.77], [8.969, 8.051, 24.242], [3.922, 4.975, 15.415], [1.278, 8.048, 24.295], [7.012, 6.303, 20.197], [5.961, -0.038, 17.327], [4.996, 3.004, 19.173], [5.778, 4.12, 14.305], [10.373, 0.855, 20.573], [7.465, 4.357, 20.503], [8.925, 6.301, 22.286], [0.953, 6.3, 22.475], [6.527, 4.551, 24.294], [1.42, 1.501, 14.05], [8.921, 3.0, 19.022], [5.09, 4.551, 22.765], [6.525, 1.05, 24.295], [3.672, 2.797, 22.282], [3.718, 1.053, 24.245], [10.946, 6.726, 17.957], [8.923, 2.805, 22.285], [3.01, 5.941, 17.053], [6.205, 9.802, 22.476], [9.089, 9.731, 16.962], [7.799, 4.355, 15.907], [3.808, 6.532, 20.713], [4.983, 5.486, 20.234], [8.839, 5.878, 19.086], [10.102, 4.884, 16.706], [8.995, 4.396, 19.846], [9.36, 3.43, 15.756], [1.212, 5.938, 16.508], [6.768, 7.479, 16.83], [3.923, 8.903, 15.657], [1.01, 6.992, 15.362], [6.007, 6.303, 15.511], [10.239, 2.232, 16.59], [8.316, 6.87, 16.657], [6.478, 1.362, 13.104], [10.149, 9.912, 15.916], [5.544, 10.176, 13.63], [5.316, 2.631, 17.587], [10.088, 3.812, 14.306], [4.254, 9.693, 20.296], [6.415, 9.282, 12.412], [9.373, 6.046, 17.607], [3.598, 6.336, 13.91], [8.292, 2.017, 14.94], [1.872, 4.474, 15.457], [5.473, 9.717, 19.032], [2.895, 0.808, 11.903], [4.11, 0.764, 13.256], [6.726, 1.829, 17.771], [3.494, 3.404, 14.113], [4.74, 3.994, 16.954], [6.297, 6.793, 18.265]]}, "run_times": ["melt and quench of 2 cells with the learned potential PET-MAD, 64 runs (177 atoms): 2,160 to 5,797 s each on 4 vCPUs (AMD EPYC, Intel Xeon).", "r²SCAN relaxation, 128 runs (177 atoms): 133 to 955 s each on 16 vCPUs (AMD EPYC, Intel Xeon).", "HSE06 single point, 4 runs (177 atoms): 702 to 1,275 s each on 16 vCPUs (AMD EPYC, Intel Xeon)."]}